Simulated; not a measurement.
{"defect": "a dangling bond on Si, backed by three O", "passivant": "SH", "place": "4.3 Å into the amorphous SiO₂ from interface 2, Si(110) under SiO₂", "stack": "SiO₂ on Si(110)", "series": ["one dangling bond's passivants (at H127, a dangling bond on Si, backed by three O) in a stack of SiO₂ on Si(110), by the passivant", "SH on the dangling bonds in a stack of SiO₂ on Si(110)", "SH, at the dangling bond that H127 leaves in a stack of SiO₂ on Si(110), and in stacks of the same bonding, by the channel's share of Ge"], "model": "The clean cell has 231 atoms and is 10.9 × 11.5 Å in the plane. It repeats 19 Å of Si and 12 Å of amorphous SiO₂, with no vacuum. In the plane the Si has r²SCAN's lattice constant (a = 5.444 Å). The film is one small, fully bonded network of about 2.3 g/cm³, which stands in for the glass. The channel's atoms with one, two and three bonds to O number 10, 1 and 0 at interface 1, and 10, 0 and 0 at interface 2. The cell is one of 48 networks that were annealed by switching bonds under a model of springs, with six H atoms on chosen sorts of site. The learned potential PET-MAD relaxed the lowest, and r²SCAN chose among eight for a low energy, a clean gap, a small field in the channel and a usual density. The cell was aged until 47 anneals and pushes with PET-MAD proposed nothing that r²SCAN put 0.01 eV lower. r²SCAN then relaxed its atoms and its period. A real interface has many local structures, and this is only one.", "method": "Plane-wave PAW DFT in our DFT code, with waves that fade out about a cutoff of 510 eV and end at 561, the one k-point (¼, ¼, ¼) and 0.01 eV of Gaussian smearing. The meta-GGA r²SCAN and the screened hybrid HSE06 each relaxed all the atoms, at a fixed lattice. The learned potential PET-MAD, which knows no charge, relaxed 22 starts of the bare defect and 48 with the passivant, and proposed their forms. Rough neutral single points, and then the relaxed states' orbitals, suggested which charges could be stable with the Fermi level between about -1.6 and 2.7 eV on HSE06's scale below. No charge past ±4 was tried, nor past ±2 in a cell that differs from the clean one only by an O atom or an added H. r²SCAN relaxed the likeliest forms, and any that were built by rule, with the charge +1, 0 or −1 when bare and +1 or 0 with the passivant. In each charge that the passivated one held, it also relaxed any new form among the lowest two that another learned potential found from those forms and 32 or more distortions. For the passivated defect that search had two rounds, whose starts and forms are counted together, repeats included. The second had more and other distortions, and handed up to twice as many forms to r²SCAN. HSE06 relaxed the lowest of them, and further starts. Each charge's lowest state was then solved again with a free spin and a search for lower electronic states. A charge counts only if it stays at the defect, and its periodic images are removed by this study's own solution of Komsa and Pasquarello's model for layered dielectrics. The single points are only of the charges that HSE06 holds. So small a cell can't show a shallow level. A layer's band edges are calculated apart, in the same functional on a k-mesh, and lined up by the potential at its inner atoms. They are the bulk material's, and lack a thin layer's confinement, though a monolayer's are those of the lone sheet. A crystal's have r²SCAN's shift from spin–orbit coupling, which nothing else has, and a glass's lie in the tails of its bands. No energy has vibrations or temperature.", "known_errors": "Against 10 measured activation energies of H₂'s reaction with dangling bonds and of the H's loss, with zero-point terms, HSE06 was 0.35 eV off on average (16% of their size). That missed our marks, but beat predicting no change between like cases. The others' mean misses were: HISS 0.36 eV (17%), r²SCAN 0.39 eV (18%). At the Si and Ge of a channel, its barriers counted from H₂ in the gas were on average 0.33 eV too low (21%), and its energies to free an H atom 0.48 eV too high (18%). Some of the measured barriers count from H₂ dissolved in the oxide, which could move that first error by 0.1 eV (6%) either way. Those are all in Si, SiGe, SiC or SiO₂, and no other material's, passivant's or step's energy was checked. r²SCAN's anharmonic X–H stretches were on average 2.6% from 12 measured ones, some of them on free surfaces. That failed our check, as it did no better between like cases than predicting no change. Against 10 measured levels of dangling bonds at Si and SiC under SiO₂, HSE06 was 0.58 eV off on average (28% of the gap). That failed our check, as it did no better between like cases than predicting no change. On Si its +1/0 levels were on average 0.31 eV too low (28%), and its 0/−1 levels 0.13 eV too high (12%). On SiC those of a C adatom over a second-layer C, which may not be the measured centre, were 2.01 eV too high (62%). Against 46 measured levels of main-group defects in bulk crystals, placed in the middle of such stacks' channels, HSE06 gave a value for 43, and was 0.13 eV off on average (7% of the gap). That missed our marks, but beat predicting no change between like cases. Against 24 measured levels of transition metals placed likewise, HSE06 was 0.18 eV off on average (13% of the gap). That passed our check. Against 9 measured levels in insulators, which are less surely assigned, HSE06 gave a value for 7, and was 0.54 eV off on average (8% of the insulator's calculated gap), mostly too low. That missed our marks, but beat predicting no change between like cases. Against 36 measured valence offsets at insulators, HSE06 was 0.73 eV off on average (36% of their size), mostly too low. That missed our marks, but beat predicting no change between like cases. HSE06's isotropic hyperfine couplings were a median of 22% from 9 measured ones. That missed our marks, but beat predicting no change between like cases. This stack's HSE06 barrier for holes from Si into amorphous SiO₂, as a mean over its interfaces, is 0.91 eV (20%) under the median of 4 laboratories' measurements. This stack's HSE06 barrier for electrons from the valence edge of Si into amorphous SiO₂, as a mean over its interfaces, is 0.33 eV (8%) under the median of 2 laboratories' measurements. A 4×4 k-mesh moved r²SCAN's formation energies of seven defects by up to 0.03 eV (about 1%) in a stack on Si that is 12 Å wide, and a Si vacancy's by 0.18 eV (about 5%) in one of 11 Å. The search for forms had one round unless the method says two, and it can miss a lower one, above all in a glass. After one round, a harder search put some charge over 0.1 eV lower in r²SCAN in 18 of 70 random defects, by 0.55 eV on average (19% of those formation energies) and up to 1.3. After two, a third round did so in 8 of 50 others, by 0.47 eV on average (23% of those formation energies) and up to 1.0. A state with fewer than two unpaired electrons had our DFT code's light search for lower electronic states, and its standard one lowered none of 180 such states. In 139 defects, VASP's r²SCAN levels on the same structures differed by 0.02 eV on average (0.8% of the first layer's HSE06 gap). In 73 cases drawn at random, a wider search from another seed found a passivated form over 0.1 eV lower in r²SCAN for 21, by up to 3.44 eV (74% of its binding energy). In 69 cases, VASP's r²SCAN binding energy on the same structures differed by 0.03 eV on average (0.5%).", "notes": ["The stack was built round an H atom at this site, so a larger passivant may have less room than one that was there as the insulator grew.", "In each charge the search preferred forms in which the passivant stays as a cap on that atom. One with other bonds can be lower.", "Bare: The defect may have further levels in its own layer's wider gap, since a charge whose orbital lies in the bands of Si can't be kept on it here.", "Bare: At a level outside the gap of Si, one of the two charges would in time give its carrier to those bands. It stays at the defect here, since this thin cell's gap is wider or its own atoms hold it.", "With the passivant: Other charges were tried only in r²SCAN, which gave none that HSE06 took up. This cell can't show a shallow level.", "With the passivant: The defect may have further levels in its own layer's wider gap, since a charge whose orbital lies in the bands of Si can't be kept on it here.", "Bare: In a separate study of the same states, a cell of twice the area moved HSE06's level +1/0 by -0.12 eV (10% of the gap). So the levels aren't converged to better than that."], "conventions": "Edges, levels and orbitals count from each functional's own valence edge of Si, where that layer comes nearest to the bare defect. A built-in field makes that edge vary with depth, which moves any energy that changes the charge. A binding energy is what it takes to remove the passivant, and a reaction energy is negative where passivation gives energy off. A solid element has its r²SCAN structure, a dense k-mesh, and no spin unless it's Cr, Mn, Fe, Co or Ni. An energy at an edge or at mid-gap has the Fermi level there in Si, and each defect in its lowest held charge. Atoms keep their numbers in the clean stack, added ones follow those, and z runs across the layers. Each near atom is at its periodic image nearest the defect, so a bond may cross the cell's edge. An IAO charge is an atom's charge in our DFT code's intrinsic atomic orbitals.", "band_edges_eV": {"HSE06": {"Si": {"valence": 0.0, "conduction": 1.13}, "amorphous SiO₂": {"valence": -3.59, "conduction": 3.88}}, "HISS": {"Si": {"valence": 0.0, "conduction": 1.41}, "amorphous SiO₂": {"valence": -4.09, "conduction": 4.46}}, "TASK": {"Si": {"valence": 0.0, "conduction": 1.0}, "amorphous SiO₂": {"valence": -3.37, "conduction": 5.13}}, "r²SCAN": {"Si": {"valence": 0.0, "conduction": 0.76}, "amorphous SiO₂": {"valence": -3.01, "conduction": 3.35}}, "G₀W₀ from HSE06, in the bulk crystal, on HSE06's scale, with no like correction to the defect's levels": {"known_error": "G₀W₀'s edges aren't shown to be better than the hybrids'. It has no vertex terms or vibrations, its gap of Si is 1.41 eV, or 26% over the 1.12 measured at room temperature, and a start from r²SCAN made seven crystals' gaps 6 to 15% narrower.", "Si": {"valence": -0.55, "conduction": 0.86}}}, "binding_energy_eV": {"against a free SH radical": {"with both in charge 0": {"HSE06": 3.63, "HISS": 3.74, "r²SCAN": 3.76}, "at the valence edge": {"HSE06": 2.78, "HISS": 2.66, "r²SCAN": 3.22}, "at mid-gap": {"HSE06": 3.34, "HISS": 3.36, "r²SCAN": 3.6}, "at the conduction edge": {"HSE06": 3.63, "HISS": 3.74, "r²SCAN": 3.76}}}, "reaction_energy_at_mid-gap_eV": {"exchanging atoms with orthorhombic S₈ and H₂ molecules": {"HSE06": -2.0, "HISS": -2.12, "r²SCAN": -2.16}, "from H₂S, giving off 1/2 H₂": {"HSE06": -1.57, "HISS": -1.63, "r²SCAN": -1.88}}, "effect on the gap of Si": {"bare, it has a deep level in the gap; with the passivant, it is neutral across the gap": ["HSE06", "HISS", "r²SCAN"]}, "lowest_held_charges_as_the_Fermi_level_rises_through_that_gap": {"bare": {"HSE06": ["+1", "0"], "HISS": ["+1", "0"], "TASK": ["0"], "r²SCAN": ["+1", "0"]}, "passivated": {"HSE06": ["0"], "HISS": ["0"], "r²SCAN": ["0"]}}, "charge_transition_levels_eV": {"bare": {"0/−1": {"HSE06": 2.01, "HISS": 2.4, "TASK": 2.06}}, "passivated": "No deep level was found."}, "agreement_of_the_functionals": {"spread_of_the_binding_energy_at_mid-gap": "0.26 eV, or 8% of HSE06's binding energy", "all_give_the_reaction_with_the_elements_one_sign": true, "all_give_one_effect_on_the_gap": true}, "bare_at_mid-gap_in_HSE06": [{"charge": "+1", "net_spin_moment_mu_B": 0, "atoms": [{"atom": "Si126", "bonds_angstrom": {"O208": 1.567, "O204": 1.585, "O172": 1.592, "O168": 1.815}, "bond_angles_degrees": [102.0, 105.3, 109.4, 112.0, 113.8, 114.4], "iao_charge": 1.84, "iao_charge_in_the_clean_stack": 1.58}], "new_bonds_angstrom": {"Si126–O168": 1.81}, "largest_move_of_a_host_atom_angstrom": {"within 5 Å": 1.83, "beyond": 0.72}, "included_correction_for_periodic_images_eV": 0.11}], "passivated_in_HSE06": [{"charge": "0", "net_spin_moment_mu_B": 0, "atoms": [{"atom": "S232", "bonds_angstrom": {"H233": 1.343, "Si126": 2.086}, "bond_angles_degrees": [92.2], "iao_charge": -0.29}, {"atom": "H233", "bonds_angstrom": {"S232": 1.343}, "iao_charge": 0.12}, {"atom": "Si126", "bonds_angstrom": {"O208": 1.589, "O172": 1.602, "O204": 1.628, "S232": 2.086}, "bond_angles_degrees": [105.9, 107.3, 107.8, 110.9, 111.3, 113.3], "iao_charge": 1.6, "iao_charge_in_the_clean_stack": 1.58}], "new_bonds_angstrom": {"Si126–S232": 2.09, "S232–H233": 1.34}, "largest_move_of_a_host_atom_angstrom": {"within 5 Å": 0.47, "beyond": 0.12}, "localised_orbitals": [{"eV": -3.19, "spin": "both", "filling": 1.0, "share_on_the_near_atoms": 0.5, "largest_shares": {"S232": 0.24, "O208": 0.05, "Si126": 0.05, "O206": 0.04}}, {"eV": -1.8, "spin": "both", "filling": 1.0, "share_on_the_near_atoms": 0.57, "largest_shares": {"S232": 0.42}}], "included_correction_for_periodic_images_eV": 0.0, "near_atoms_angstrom": {"S232": [0.14, 0.8, 0.04], "H233": [-0.84, 0.3, -0.74], "Si126": [0.69, -1.1, 0.7], "O208": [-0.59, -1.97, 1.06], "O204": [1.56, -1.94, -0.4], "O172": [1.5, -0.93, 2.07], "O194": [0.93, -0.76, -2.63], "Si139": [1.16, -2.17, -1.94], "O206": [-0.8, 3.04, -1.39], "O215": [-3.03, -1.73, 0.19], "Si147": [-2.0, -2.68, 1.01], "O164": [2.1, 2.5, 1.39], "O196": [-2.29, 1.25, 2.48], "O210": [-0.25, -2.97, -2.06], "O162": [-2.86, 2.36, 0.11], "O180": [0.49, 1.68, -3.35], "O167": [-3.36, -0.06, -1.89], "O218": [-0.11, 2.62, 2.85], "Si140": [-3.62, -1.55, -1.32], "Si143": [2.92, -1.03, 2.79], "Si158": [-2.26, 3.49, -0.85]}}], "hydrogen's_vibrations_in_r²SCAN": {"charge": "0", "stretches_with_only_that_bond's_atoms_moving_per_cm": [{"bond": "S232–H233", "length_angstrom": 1.346, "with_H": {"harmonic": 2665, "anharmonic_fundamental": 2572}, "with_D": {"harmonic": 1914, "anharmonic_fundamental": 1865}}]}, "higher_forms_with_the_passivant": {"charge 0": {"r²SCAN": [{"eV_higher": 0.04, "net_spin_moment_mu_B": 0, "new_bonds_angstrom": {"Si126–S232": 2.08, "S232–H233": 1.34}}]}}, "charges_tried_and_not_held_with_the_passivant": {"r²SCAN": {"+1": "a hole lay in the stack's own filled states, wholly or in part"}}, "run_times": ["r²SCAN relaxation in our DFT code, 8 runs (230 to 231 atoms): 48 to 317 s each on 16 vCPUs (AMD EPYC).", "search of the defect's forms with the learned potential PET-MAD, 3 runs (230 to 232 atoms): 189 to 364 s each on 16 vCPUs (AMD EPYC, Intel Xeon).", "r²SCAN single point with a search for lower states in our DFT code, 5 runs (230 to 231 atoms): 91 to 881 s each on 16 vCPUs (AMD EPYC).", "r²SCAN rough single points on the proposed forms in our DFT code, 5 runs (230 to 232 atoms): 18 to 177 s each on 16 vCPUs (AMD EPYC, Intel Xeon).", "HSE06 relaxation in our DFT code (231 atoms): 241 s on 16 vCPUs (AMD EPYC).", "HSE06 single point with a search for lower states in our DFT code, 2 runs (231 to 232 atoms): 30 to 36 s each on one H100.", "HSE06 relaxation in our DFT code, 2 runs (230 atoms): 18 to 32 s each on one H200.", "HSE06 relaxation in our DFT code, 2 runs (230 to 232 atoms): 15 to 23 s each on one H100.", "HSE06 single point with a search for lower states in our DFT code, 3 runs (230 atoms): 27 to 85 s each on one H200.", "HISS single point with a search for lower states in our DFT code, 3 runs (230 atoms): 47 to 67 s each on one H200.", "HISS single point with a search for lower states in our DFT code, 2 runs (231 to 232 atoms): 45 to 59 s each on one H100.", "TASK single point with a search for lower states in our DFT code, 4 runs (230 to 231 atoms): 84 to 429 s each on 16 vCPUs (AMD EPYC).", "r²SCAN relaxation in our DFT code, 6 runs (232 atoms): 11 to 14 s each on one H100.", "relaxations with a learned potential, and not DFT, 2 runs (232 atoms): 3 to 5 s each on one shared H100.", "r²SCAN single point with a search for lower states in our DFT code (232 atoms): 11 s on one H100.", "r²SCAN displacements of hydrogen in our DFT code (232 atoms): 218 s on 16 vCPUs (AMD EPYC)."]}